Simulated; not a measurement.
{"formula": "NaIrF6", "space_group": "C2/m", "property": "magnetic ground state among collinear orders", "method": {"name": "r²SCAN", "program": "dft", "known_error": "On insulators without a U in our tests, it told rightly whether a magnet has a net moment or is an antiferromagnet in 124 of 135, missed measured ordered moments by 0.4 μB on average, and gave an order to 9 of 22 that really have none. Its competing phases and elements may have used any of our builds. Put on one zero, their energies agreed within 0.13 meV per atom in nine of ten, but about one magnetic run in fifty ended in another state."}, "notes": ["The moments are spins alone, and a site's is that within a sphere whose radius is about 0.4 of its atom's shortest bond. That holds only a third to three quarters of a 4d or 5d ion's spin.", "A label such as F2 counts that element's sites, in the structure's order.", "The values with spin–orbit coupling rest on a further run, with no atom moved and the spins started along c. All the others leave it out.", "The magnetic orders were compared without spin–orbit coupling, which is strong on Ir, and can change which is lowest."], "caution": "Some of these results are doubtful; see the notes after them.", "structure": {"cell": {"a": 9.503, "b": 5.935, "c": 5.499, "beta": 124.37}, "sites": [["Na", "2a", 0, 0, 0], ["Ir", "2d", 0, 0.5, 0.5], ["F", "4i", 0.2733, 0, 0.4031], ["F", "8j", 0.0602, 0.2725, 0.7802]], "relaxed_in": "r²SCAN", "starting_structure": "a calculated one from the Alexandria database"}, "values": {"magnetic_order": "antiferromagnetic", "kind_of_order_is_decided_in_this_method": false, "net_moment_μB_per_formula_unit": 0.0, "site_moments_μB": {"Ir": [0.91, -0.91], "F2": [0.11, -0.11], "F1": [0.07, -0.07]}, "with_spin_orbit": {"sizes_of_spin_moments_μB": {"Ir": 0.77}}, "without_it_on_the_same_k_points": {"sizes_of_spin_moments_μB": {"Ir": 0.91}}, "list_of_orders_from_another_structure_or_filling": [{"order": "the ground state's order (spins opposed in 7/12 of the Ir–Ir pairs at 5.86 Å)", "energy_meV_per_magnetic_atom": -99}, {"order": "spins opposed in 2/3 of the Ir–Ir pairs at 5.86 Å", "energy_meV_per_magnetic_atom": -63}, {"order": "spins opposed in half of the Ir–Ir pairs at 5.86 Å", "energy_meV_per_magnetic_atom": -20}, {"order": "parallel spins", "energy_meV_per_magnetic_atom": 0}]}, "ground_state": {"method": "r²SCAN", "program": "dft", "energy_above_hull_meV_per_atom": 5}, "notes_on_the_results": {"notes": ["By their coarse meshes of k-points, the list's energies can be several meV off.", "The crystal's relaxation began in space group Fm-3m with 8 atoms in the primitive cell, and didn't keep that symmetry.", "The crystal lies 5 meV per atom above another structure of this formula, one built by analogy with a form of LiIrF₆, in space group R-3.", "The magnetic order is undecided, since the lowest states are too close to rank with confidence. One of them has a net moment of 2.0 μB per formula unit, and the values are for another. Spins are opposed in half of the Ir–Ir pairs at 5.50 Å and in all at 5.60 Å.", "This is the lowest state found from nine collinear starts. The list's distances and energies, per Ir, are from rougher runs with fewer k-points, on the structure to which parallel spins first relaxed. With the two compared states relaxed and with the full k-points, this state lies 0.3 meV per Ir below parallel spins. The gap depends on the order: in r²SCAN and on the same k-points, another state, with a net moment of 2.0 μB per formula unit, has a gap that is 0.10 eV narrower. The list leaves out the state without moments, which lies at +550. In the list, the states at −20 and 0 are metals.", "Parallel spins gain 174 meV per Ir on leaving the crystal's symmetry, under which the electrons share a degenerate level's orbitals equally. That comes from filling some of those orbitals rather than others, together with the distortion, and mostly from the filling if the atoms hardly move. The comparison of the orders allows for it.", "The list is from before parallel spins gained 174 meV per Ir, so its differences hold much of that gain, and aren't couplings of the spins.", "The ground state's band edges weren't searched for again with spin–orbit coupling, so its gap with that may be too wide.", "Without a U, the gap in r²SCAN of a compound with moments on an open d shell can be several times too narrow.", "By the formula's charges, its Ir has four 5d electrons, and in an octahedron spin–orbit coupling usually leaves such an ion with no moment (J = 0). So the real crystal may well have no moments on Ir, and no order of them. In our tests K₂OsBr₆ and Ba₂YIrO₆ kept their moments even with the coupling, though both are really non-magnetic (Warzanowski et al., doi:10.1103/PhysRevB.108.125120, 2023; and Hammerath et al., arXiv:1707.06027, 2017)."]}}